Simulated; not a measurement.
{"material": "amorphous Sn₅₅Zn₃₀In₁₅ oxide", "family": "amorphous oxide semiconductors", "design": {"base": "Sn", "second": "In", "second_percent": 15, "third": "Zn", "third_percent": 30, "fourth": null, "fourth_percent": 0}, "nominal_atomic_percent": {"In": 5.71, "O": 61.9, "Sn": 20.95, "Zn": 11.43}, "method": "One cell of this glass, which learned potentials quenched from the melt and DFT then relaxed. One cell's values scatter about the glass's. Springs kept the hot anions from pairing. So fast a quench leaves more disorder than a real glass has, and the composition may really crystallise or unmix. VASP then calculated the cells in r²SCAN+rVV10 at one k-point, without spin. A cell counts as relaxed if no force is over 0.15 eV/Å. A learned potential proposes how the ions follow a strain or a field, and directions in which it slides are pinned. That can leave one cell's modulus a fifth too high. The moduli are Voigt's averages, an upper bound. Neighbours are counted within 1.32 times the cation's usual distance to its three nearest anions, and their means are over the cations. The mean bond length averages each kind of bond's median. The formation energy is from the elements' crystals and molecules, whose runs had their own cutoff and k-meshes, with no correction. The electrons' responses are plain r²SCAN's. The spectrum is of independent electrons on a finer mesh, with the empty bands raised by HSE06's shift. Tauc's line is fitted where α is 30,000 to 200,000 per cm, and no gap is given where it ends well below the cells' lowest transitions. The index is at 633 nm, from ε∞ in a finite field, with that spectrum's dispersion.", "check_against_measurements": {"summary": "Against measurements on dense films and bulk glasses of oxides and oxynitrides, this method's mean error, and its root-mean-square error in a change, were: density 1% low and 5% (45 cases); Young's modulus 18% low and 21% (29 cases); index 1% high and 3% (34 cases); dielectric constant κ 3% low and 37% (76 cases); Tauc gap 13% low and 23% (31 cases, and 1 with no value). Over amorphous materials of all sorts, they were 1% high and 2% for 50 bond lengths, and 1% high and 13% for 53 coordination numbers. No formation energy or thermal conductivity was compared.", "properties": {"density": {"bar": "met", "least_change_taken_as_resolved": "12%"}, "Young's modulus": {"bar": "missed, with an error in a change of 21% (23% among films), against a bar of 11% and 64% for predicting no change", "least_change_taken_as_resolved": "26%"}, "refractive index": {"bar": "missed, with an error in a change of 4.1% among films, against a bar of 3.5% and 19% for predicting no change", "least_change_taken_as_resolved": "7%"}, "dielectric constant κ": {"bar": "missed, with an error in a change of 37% (45% among films), against a bar of 15% and 90% for predicting no change", "least_change_taken_as_resolved": "57%"}, "mean bond length": {"bar": "missed, with an error in a change of 2.7% among films, against a bar of 2% and 22% for predicting no change", "least_change_taken_as_resolved": "4%"}, "mean coordination number": {"bar": "missed, with an error in a change of 13% (15% among films), against a bar of 10% and 69% for predicting no change", "least_change_taken_as_resolved": "17%"}}}, "atoms_in_the_cell": {"In": 4, "O": 60, "Sn": 21, "Zn": 12}, "density_g_per_cm3": 6.39, "youngs_modulus_gpa": 113.57, "mean_coordination": 5.27, "mean_bond_length_angstrom": 2.055, "formation_energy_ev_per_atom": -1.719, "bulk_modulus_gpa": 108.853, "shear_modulus_gpa": 42.821, "failures": [], "structure_from_the_learned_potential": {"cubic_cell_side_angstrom": 10.694, "positions_angstrom": {"In": [[5.008, 0.885, 3.391], [0.817, 10.26, 1.079], [9.548, 4.238, 5.362], [0.428, 6.977, 6.37]], "O": [[1.931, 2.04, 10.236], [6.974, 3.939, 9.394], [2.883, 10.358, 0.655], [6.631, 8.019, 4.974], [9.576, 9.672, 1.399], [1.73, 6.052, 3.273], [9.529, 0.899, 3.952], [0.212, 3.392, 3.735], [7.189, 8.721, 1.938], [7.327, 1.078, 9.388], [10.183, 1.47, 9.134], [4.014, 4.669, 3.156], [1.503, 0.083, 4.375], [9.568, 3.826, 1.01], [8.417, 4.974, 7.218], [4.586, 3.675, 7.201], [4.671, 2.692, 10.137], [10.321, 7.056, 10.181], [3.713, 8.549, 5.495], [0.997, 9.707, 9.701], [1.391, 8.718, 2.387], [7.181, 2.437, 6.781], [6.252, 5.185, 5.315], [1.724, 6.98, 8.024], [4.025, 7.365, 3.04], [6.618, 3.85, 1.496], [9.043, 9.037, 4.174], [7.834, 6.324, 10.419], [2.574, 2.913, 4.963], [5.152, 9.126, 10.505], [0.85, 8.382, 4.946], [3.064, 5.061, 9.136], [8.163, 3.467, 3.908], [8.74, 10.615, 6.561], [2.547, 7.415, 0.168], [4.963, 6.416, 0.806], [3.233, 1.861, 2.524], [5.495, 1.079, 1.266], [2.104, 2.341, 7.59], [6.097, 9.951, 7.427], [8.075, 1.388, 1.651], [9.933, 2.597, 6.605], [9.287, 6.92, 2.175], [0.575, 10.142, 7.155], [8.374, 9.042, 9.58], [0.035, 4.668, 9.055], [9.62, 6.261, 4.781], [9.554, 7.478, 7.59], [3.259, 10.68, 8.508], [6.878, 0.161, 4.16], [5.678, 6.007, 8.164], [6.937, 6.022, 2.802], [5.586, 2.612, 4.353], [4.291, 9.759, 2.84], [3.547, 5.993, 5.786], [1.765, 4.876, 0.767], [4.183, 0.557, 5.469], [0.49, 1.532, 1.839], [0.904, 4.956, 6.036], [4.007, 8.229, 8.187]], "Sn": [[8.784, 8.033, 0.536], [3.187, 5.935, 1.753], [1.395, 6.061, 9.844], [8.648, 1.545, 7.85], [10.405, 10.206, 5.318], [3.163, 9.054, 9.832], [2.431, 4.824, 4.64], [6.649, 2.367, 0.1], [3.604, 1.509, 0.603], [6.472, 4.327, 7.258], [4.217, 9.871, 6.89], [9.447, 2.558, 2.538], [6.069, 4.316, 3.461], [2.674, 8.992, 3.867], [1.558, 1.897, 3.577], [8.087, 7.198, 3.929], [8.265, 10.381, 2.768], [9.083, 5.94, 8.829], [5.226, 8.335, 1.657], [1.312, 0.792, 8.562], [3.723, 6.288, 7.735]], "Zn": [[0.248, 7.295, 3.141], [6.641, 9.866, 9.301], [0.52, 3.25, 0.143], [5.953, 5.512, 10.107], [8.192, 5.158, 1.372], [10.081, 9.106, 8.559], [7.406, 1.888, 4.958], [7.17, 9.659, 5.851], [5.049, 6.945, 4.931], [0.675, 3.579, 7.507], [4.18, 2.365, 5.956], [3.468, 3.187, 8.724]]}}, "structure_relaxed_by_dft": {"cubic_cell_side_angstrom": 10.687, "positions_angstrom": {"In": [[5.006, 0.889, 3.391], [0.819, 10.261, 1.077], [9.539, 4.234, 5.36], [0.42, 6.972, 6.363]], "O": [[1.944, 2.014, 10.227], [6.98, 3.943, 9.387], [2.889, 10.335, 0.663], [6.616, 8.015, 4.976], [9.576, 9.663, 1.406], [1.713, 6.052, 3.265], [9.531, 0.903, 3.943], [0.22, 3.405, 3.73], [7.18, 8.727, 1.928], [7.337, 1.081, 9.382], [10.197, 1.52, 9.127], [4.007, 4.667, 3.15], [1.501, 0.093, 4.366], [9.55, 3.826, 0.997], [8.427, 4.955, 7.221], [4.585, 3.681, 7.199], [4.68, 2.686, 10.133], [10.316, 7.046, 10.183], [3.697, 8.534, 5.503], [0.998, 9.703, 9.691], [1.392, 8.719, 2.383], [7.181, 2.439, 6.781], [6.273, 5.182, 5.312], [1.717, 6.959, 8.02], [4.007, 7.362, 3.042], [6.603, 3.845, 1.498], [9.024, 9.034, 4.18], [7.817, 6.331, 10.415], [2.574, 2.907, 4.952], [5.149, 9.119, 10.495], [0.844, 8.386, 4.948], [3.079, 5.06, 9.145], [8.155, 3.47, 3.898], [8.738, 10.612, 6.562], [2.533, 7.406, 0.174], [4.952, 6.416, 0.804], [3.232, 1.863, 2.506], [5.511, 1.055, 1.262], [2.119, 2.332, 7.574], [6.095, 9.939, 7.424], [8.078, 1.396, 1.644], [9.938, 2.578, 6.579], [9.268, 6.914, 2.182], [0.578, 10.152, 7.149], [8.377, 9.043, 9.58], [0.035, 4.654, 9.054], [9.606, 6.255, 4.785], [9.539, 7.465, 7.591], [3.272, 10.675, 8.511], [6.875, 0.167, 4.153], [5.678, 6.014, 8.147], [6.905, 6.037, 2.801], [5.575, 2.614, 4.359], [4.292, 9.753, 2.849], [3.542, 5.969, 5.775], [1.767, 4.849, 0.768], [4.175, 0.55, 5.468], [0.487, 1.544, 1.825], [0.898, 4.947, 6.036], [3.994, 8.214, 8.18]], "Sn": [[8.779, 8.028, 0.54], [3.176, 5.933, 1.751], [1.393, 6.042, 9.842], [8.653, 1.549, 7.844], [10.397, 10.208, 5.313], [3.16, 9.038, 9.827], [2.411, 4.817, 4.626], [6.656, 2.365, 0.102], [3.622, 1.486, 0.594], [6.473, 4.329, 7.25], [4.216, 9.86, 6.892], [9.444, 2.571, 2.534], [6.062, 4.315, 3.458], [2.67, 8.992, 3.872], [1.559, 1.903, 3.561], [8.072, 7.188, 3.938], [8.258, 10.38, 2.762], [9.072, 5.93, 8.833], [5.218, 8.333, 1.661], [1.322, 0.791, 8.559], [3.717, 6.274, 7.722]], "Zn": [[0.237, 7.304, 3.136], [6.64, 9.859, 9.297], [0.502, 3.221, 0.11], [5.932, 5.52, 10.091], [8.17, 5.164, 1.371], [10.084, 9.086, 8.557], [7.398, 1.89, 4.959], [7.17, 9.648, 5.848], [5.035, 6.941, 4.919], [0.683, 3.569, 7.501], [4.176, 2.363, 5.958], [3.471, 3.181, 8.726]]}}, "run_times": ["melt and quench on the learned potential PET-MAD-S 1.6 (with VASP's single points, to correct its pressure), 6 runs (97 to 102 atoms): 2,339 to 6,980 s each on 16 vCPUs (AMD EPYC, Intel Xeon).", "r²SCAN+rVV10 relaxation in VASP, 6 runs (97 to 102 atoms): 652 to 2,927 s each on 16 vCPUs (AMD EPYC, Intel Xeon).", "r²SCAN response to a field in VASP, 4 runs (100 to 102 atoms): 2,102 to 4,418 s each on 16 vCPUs (AMD EPYC, Intel Xeon).", "r²SCAN+rVV10 force constants in VASP, 4 runs (100 to 102 atoms): 1,606 to 4,703 s each on 16 vCPUs (AMD EPYC).", "r²SCAN+rVV10 elastic constants in VASP, 6 runs (97 to 102 atoms): 2,235 to 3,843 s each on 16 vCPUs (AMD EPYC, Intel Xeon).", "HSE06 levels in VASP, 4 runs (100 to 102 atoms): 294 to 431 s each on 16 vCPUs (AMD EPYC, Intel Xeon).", "r²SCAN optical spectrum in VASP, 4 runs (100 to 102 atoms): 1,415 to 2,743 s each on 16 vCPUs (AMD EPYC, Intel Xeon)."]}